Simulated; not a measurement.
{"material": "ZnO with Cd on 41.7% of the cation sites, stress-free", "series": ["ZnO with 20 X on cation sites, in a cell of 48 formula units, stress-free: the element X changes", "ZnO with n Cd on cation sites, in a cell of 48 formula units, stress-free: the number n changes"], "method": "Plane-wave PAW DFT in our DFT code, with static nuclei, in a neutral periodic cell of 48 formula units, Zn28Cd20O48. Structures were searched with the learned potential PET-MAD, which also proposed the steps, and relaxed on r²SCAN+rVV10's forces at the k-point (¼, ¼, ¼). Values in r²SCAN, PBEsol and LDA are each relaxed again in that functional, on its own lattice, and HSE06's are single points on the r²SCAN+rVV10 structures. Energies, gaps and charges are taken on four k-points that include Γ, after a search for lower electronic states, which also tries spin in the main method, and in the others if the gap is narrow. A gap is between the last filled and the first empty level there, a defect's included. The smooth cutoff is centred at 570 eV, or 510 eV in HSE06. The cell's size and c/a are free, and it keeps its hexagonal shape. The cations are in one fixed quasi-random arrangement. Coordinations are Hoppe's effective ones, with their weighted bond lengths. The dopants' and vacancies' sites aren't searched again in the reversed state, so it can differ in energy. Uniform reversal is a climbing elastic band on which the columns of atoms along c are held in step. The atoms are otherwise free. A barrier is its top over the starting state. That top wasn't tested for a second unstable direction, so a lower way may lie beside it. The polarisation is half the charge that a reversal moves along c, by Berry phases. Those phases, and the images' and the reversed state's energies, are at (¼, ¼, ¼). The steepest slope is the field along c at which the band's own path would run downhill throughout. Nothing is relaxed in a field, so it only estimates the intrinsic coercive field. Real films switch by nuclei and moving walls, at lower fields. The free path holds no atoms, and its barrier depends on the cell's size. It was searched with PET-MAD, on which its way between the saddles rests. The other methods have only the saddle that is highest in the main one.", "known_errors": ["The checks against measurements give mean differences, for r²SCAN+rVV10 unless another method is named. Our marks were set beforehand. A value's is in brackets, and changes between compositions or stresses have to be within 50% of their size, with 80% going the right way.", "The polarisation, against the remanent one of AlScN, AlBN, AlYN, AlGdN, GaScN and ZnMgO films: 7% off on 15 values (mark 10%); the changes are 37% off; 6 of 6 go the right way. This met our marks.", "The steepest slope of a uniform reversal's energy against its polarisation, in stress-free cells, against alloy films' coercive fields: 4.0 times as large on 9 values (mark 50%). This missed our marks. In clamped AlScN it's 6 times. Films switch by nuclei and moving walls.", "That slope's relative changes, against those of coercive fields: the changes are 39% off; 12 of 14 go the right way. This met our marks.", "Barriers have no measured values. Other dopants weren't checked, nor the effects of vacancies.", "VASP's r²SCAN+rVV10 differs by 1% on 6 barriers (of 228 meV per formula unit on average).", "In undoped crystals, on 24 barriers (of 409 meV per formula unit on average), the differences from the RPA are 3% for r²SCAN+rVV10, 4% for r²SCAN, 8% for PBEsol, 4% for LDA and 2% for HSE06.", "The free path is searched twice, the second time harder, and the lower sound one is kept. ", "Our DFT code warns that the Berry phases' mesh is coarse, but 2×2×4 k-points changed 7 polarisations by 0.2% at most.", "Another quasi-random arrangement of the dopants changed 12 uniform barriers by 4% on average, and 19 meV per formula unit at most."], "starting_state": {"r²SCAN+rVV10": {"a_A": 3.38, "c_A": 5.392, "c_over_a": 1.595, "mean_u": 0.3827, "least_and_most_buckling_of_a_column_A": [0.48, 0.74], "volume_per_cation_site_A3": 26.67, "by_element": {"Zn": {"coordination": 4.0, "bond_A": 1.977, "bader_charge_e": 1.29}, "Cd": {"coordination": 4.0, "bond_A": 2.178, "bader_charge_e": 1.21}, "O": {"coordination": 3.7, "bond_A": 2.036, "bader_charge_e": -1.25}}}, "gap_eV": {"r²SCAN+rVV10": 0.54, "HSE06": 1.71}}, "uniform_reversal": {"by the layered hexagonal structure": {"motion": "Each buckled layer flattens, and buckles the other way.", "barrier_meV_per_formula_unit": {"r²SCAN+rVV10": 73.1, "r²SCAN": 85.0, "PBEsol": 88.6, "LDA": 88.7, "HSE06": 103.8}, "polarisation_uC_per_cm2": {"r²SCAN+rVV10": 75.9, "r²SCAN": 75.6}, "no_polarisation": {"PBEsol": "The gap falls under 0.15 eV on this route.", "LDA": "The gap falls under 0.15 eV on this route."}, "steepest_slope_as_a_field_there_and_back_MV_per_cm": {"r²SCAN+rVV10": [12.3, 12.4], "r²SCAN": [13.5, 13.7]}, "reversed_state's_energy_meV_per_formula_unit": {"r²SCAN+rVV10": -1.4, "r²SCAN": -1.2, "PBEsol": -1.0, "LDA": -1.1}, "r²SCAN+rVV10": {"anions'_mean_travel_against_the_cations_A": 1.261, "effective_charge_of_an_anion_over_that_travel_e": -2.0, "images": {"charge_switched_uC_per_cm2": [0.0, 5.9, 13.3, 22.7, 35.6, 52.9, 74.8, 98.4, 116.2, 129.0, 138.5, 145.9, 151.8], "energy_meV_per_formula_unit": [0.0, 5.2, 19.0, 38.0, 57.7, 71.1, 73.8, 71.3, 57.4, 37.3, 18.0, 4.0, -1.4], "largest_force_left_eV_per_A": 0.03}}, "top": {"r²SCAN+rVV10": {"a_A": 3.583, "c_A": 4.604, "c_over_a": 1.285, "mean_u": 0.4983, "least_and_most_buckling_of_a_column_A": [0.0, 0.01], "volume_per_cation_site_A3": 25.59, "by_element": {"Zn": {"coordination": 4.2, "bond_A": 2.037, "bader_charge_e": 1.3}, "Cd": {"coordination": 4.7, "bond_A": 2.227, "bader_charge_e": 1.23}, "O": {"coordination": 4.2, "bond_A": 2.102, "bader_charge_e": -1.27}}}, "gap_eV": {"r²SCAN+rVV10": 0.66, "HSE06": 1.76}}}}, "lowest_free_path_found": {"search": "PET-MAD relaxed 10 paths, towards 1 reversed state. The one that was kept, by its r²SCAN+rVV10 top, began as the route by the layered hexagonal structure, taken by single columns. It has 13 high summits in PET-MAD, of which r²SCAN+rVV10 refined 2.", "barrier_meV_per_formula_unit": {"r²SCAN+rVV10": 53.2, "r²SCAN": 49.6, "PBEsol": 47.7, "LDA": 53.5, "HSE06": 47.3}, "r²SCAN+rVV10": {"barrier_eV_per_cell": 2.55, "barrier_over_the_lowest_uniform_one": 0.73, "columns_at_the_top": {"under a fifth of the way": 15, "on their way": 2, "over four fifths of the way": 7}}, "top": {"r²SCAN+rVV10": {"a_A": 3.424, "c_A": 5.321, "c_over_a": 1.554, "mean_u": 0.4656, "least_and_most_buckling_of_a_column_A": [-0.7, 0.69], "volume_per_cation_site_A3": 27.01, "by_element": {"Zn": {"coordination": 3.9, "bond_A": 1.975, "bader_charge_e": 1.29}, "Cd": {"coordination": 3.9, "bond_A": 2.18, "bader_charge_e": 1.21}, "O": {"coordination": 3.7, "bond_A": 2.033, "bader_charge_e": -1.25}}}, "gap_eV": {"r²SCAN+rVV10": 0.59, "HSE06": 1.77}}}, "changes": {"from": "ZnO, stress-free", "the barrier to uniform reversal by the layered hexagonal structure, in meV per formula unit": {"r²SCAN+rVV10": -34.5, "r²SCAN": -33.8, "PBEsol": -33.1, "LDA": -35.7, "HSE06": -27.4, "methods_agree_on_the_sign": "yes"}, "the barrier on the lowest free path found, in meV per formula unit": {"r²SCAN+rVV10": -13.7, "r²SCAN": -12.3, "PBEsol": -12.1, "LDA": -13.7, "HSE06": -8.4, "methods_agree_on_the_sign": "yes"}, "the polarisation that reverses by the layered hexagonal structure, in μC/cm²": {"r²SCAN+rVV10": -9.5, "r²SCAN": -9.3, "methods_agree_on_the_sign": "yes among these, but there is no value in PBEsol and LDA"}}, "r²SCAN+rVV10_structure_at_the_top_by_the_layered_hexagonal_structure": {"cell_A": [[10.749, 0.0, 0.0], [0.0, 12.411, 0.0], [0.0, 0.0, 9.207]], "fractional_positions": {"Zn": "0.9972 0.0097 0.9663; 0.1580 0.2417 0.9669; 0.9914 0.0035 0.4754; 0.1583 0.2466 0.4756; 0.9922 0.1668 0.7158; 0.1516 0.4099 0.7179; 0.9993 0.6750 0.2244; 0.1608 0.9252 0.2244; 0.9922 0.5006 0.4780; 0.9924 0.6660 0.7187; 0.1576 0.9246 0.7188; 0.3344 0.1677 0.2258; 0.5037 0.4107 0.2245; 0.5082 0.2468 0.4742; 0.5064 0.7484 0.9662; 0.5030 0.9219 0.2252; 0.5104 0.9153 0.7167; 0.8371 0.2518 0.9645; 0.6781 0.0011 0.4771; 0.8338 0.2508 0.4750; 0.6782 0.1628 0.7168; 0.8340 0.4141 0.7167; 0.6687 0.5000 0.9663; 0.8363 0.9139 0.2275; 0.6745 0.4970 0.4757; 0.8354 0.7518 0.4774; 0.6758 0.6664 0.7185; 0.8390 0.9176 0.7156", "Cd": "0.9997 0.1591 0.2224; 0.1615 0.4108 0.2233; 0.9941 0.4953 0.9681; 0.1634 0.7619 0.9694; 0.1544 0.7569 0.4721; 0.3378 0.9975 0.9712; 0.5030 0.2484 0.9691; 0.3363 0.0061 0.4723; 0.3286 0.1659 0.7196; 0.5079 0.4159 0.7193; 0.3300 0.4958 0.9701; 0.3318 0.6697 0.2212; 0.3309 0.4863 0.4724; 0.5115 0.7520 0.4718; 0.3311 0.6712 0.7196; 0.6727 0.9976 0.9683; 0.6659 0.1614 0.2227; 0.8334 0.4223 0.2229; 0.8284 0.7530 0.9695; 0.6693 0.6673 0.2225", "O": "0.9930 0.9875 0.2256; 0.1755 0.2381 0.2273; 0.9939 0.1656 0.4793; 0.1441 0.4073 0.4753; 0.9989 0.0042 0.7147; 0.1491 0.2505 0.7137; 0.9951 0.1690 0.9583; 0.1606 0.3977 0.9639; 0.0017 0.5201 0.2311; 0.1532 0.7616 0.2208; 0.9851 0.6593 0.4853; 0.1531 0.9326 0.4604; 0.9959 0.4993 0.7140; 0.1484 0.7638 0.7192; 0.9987 0.6651 0.9561; 0.1522 0.9351 0.9808; 0.3398 0.0017 0.2222; 0.4901 0.2514 0.2298; 0.3333 0.1861 0.4694; 0.5193 0.4082 0.4694; 0.3318 0.9816 0.7195; 0.5161 0.2373 0.7107; 0.3202 0.1736 0.9745; 0.5133 0.4220 0.9726; 0.3452 0.4915 0.2217; 0.5015 0.7667 0.2133; 0.3322 0.6660 0.4713; 0.5171 0.9274 0.4814; 0.3148 0.4887 0.7192; 0.5187 0.7527 0.7229; 0.3437 0.6744 0.9674; 0.5058 0.9046 0.9582; 0.6714 0.9838 0.2303; 0.8347 0.2519 0.2229; 0.6734 0.1645 0.4750; 0.8337 0.4126 0.4797; 0.6750 0.0003 0.7134; 0.8338 0.2512 0.7148; 0.6831 0.1710 0.9616; 0.8180 0.4086 0.9584; 0.6535 0.4952 0.2237; 0.8456 0.7570 0.2322; 0.6846 0.6571 0.4752; 0.8357 0.9153 0.4793; 0.6834 0.5077 0.7169; 0.8322 0.7548 0.7133; 0.6576 0.6577 0.9639; 0.8509 0.9234 0.9621"}}, "run_times": ["one route's r²SCAN+rVV10 relaxations and elastic bands in our DFT code, with starts and steps from PET-MAD (96 atoms): 1,165 s on 8 vCPUs (AMD EPYC 9755).", "a search for paths with PET-MAD, and its r²SCAN+rVV10 saddles in our DFT code, 2 runs (96 atoms): 3,066 to 3,350 s each on 16 vCPUs (Intel Xeon).", "r²SCAN+rVV10 single points in our DFT code, with a search for lower electronic states and Bader charges (96 atoms): 1,481 s on 8 vCPUs (AMD EPYC 9755).", "the phases, bands and saddle relaxed again in r²SCAN, in our DFT code, with steps from PET-MAD (96 atoms): 436 s on 8 vCPUs (AMD EPYC).", "r²SCAN single points in our DFT code, with a search for lower electronic states (96 atoms): 1,330 s on 8 vCPUs (Intel Xeon).", "the phases, bands and saddle relaxed again in PBEsol, in our DFT code, with steps from PET-MAD (96 atoms): 748 s on 8 vCPUs (Intel Xeon).", "PBEsol single points in our DFT code, with a search for lower electronic states (96 atoms): 1,192 s on 8 vCPUs (Intel Xeon).", "the phases, bands and saddle relaxed again in LDA, in our DFT code, with steps from PET-MAD (96 atoms): 564 s on 8 vCPUs (AMD EPYC).", "LDA single points in our DFT code, with a search for lower electronic states (96 atoms): 1,028 s on 8 vCPUs (Intel Xeon).", "HSE06 single points in our DFT code, with a search for lower electronic states (96 atoms): 9,037 s on 16 vCPUs (Intel Xeon).", "r²SCAN+rVV10 single points in our DFT code, with a search for lower electronic states and Berry phases (96 atoms): 377 s on 8 vCPUs (Intel Xeon).", "r²SCAN single points in our DFT code, with a search for lower electronic states and Berry phases (96 atoms): 417 s on 8 vCPUs (Intel Xeon).", "PBEsol single points in our DFT code, with a search for lower electronic states and Berry phases (96 atoms): 259 s on 8 vCPUs (AMD EPYC).", "LDA single points in our DFT code, with a search for lower electronic states and Berry phases (96 atoms): 143 s on 8 vCPUs (AMD EPYC)."]}